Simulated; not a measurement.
{"property": "binding of a point defect to a dislocation", "host": "AlSb", "host_structure": "zinc-blende", "dislocation": "30° Shockley partial", "burgers_vector": "1/6⟨112⟩, 2.52 Å long", "line": "⟨110⟩", "glide_plane": "{111}", "core": "Al core", "form": "glide set, with its core atoms paired along the line", "defect": "In in place of Sb", "series": ["Substitutes for Sb, and its vacancy, at the 30° Shockley partial (Al core) in AlSb, by defect", "In in place of Sb at the dislocations of AlSb, by dislocation"], "definition": "The defect's energy in the perfect crystal less that at its best place found at the core, each over the same cell without it, so that a positive value means attraction. The defect is defined by the atoms added and removed, and may take any shape. The main value has the Fermi level at the middle of each method's own gap, and on each side the charge that HSE06 makes stable there, among those found. The cores' own bands keep their filling.", "cell": "A periodic cell of 576 atoms, 17.5 Å long along the line, has two straight dislocations of opposite sign, joined by a ribbon of intrinsic stacking fault. Each lies 21 Å from the nearest other, and the cell was strained to cancel its mean stress, except along the line. The two cores are chemically unlike, and can carry opposite charges, which shifts each one's electrostatic potential. One dislocation takes the defect.", "method": "Plane-wave PAW DFT in our DFT code, at 0 K, with no vibrations or spin–orbit coupling. Every run has a cutoff of 330 eV (the middle of its fade, and below the program's default for many elements), with our DFT code's larger frozen core for Sb, and Gaussian smearing of 0.01 eV. r²SCAN relaxed the structures, at its own lattice. The values in HSE06 and a dielectric-dependent r²SCAN hybrid (9.7% exact exchange, which is 1/ε∞ in r²SCAN) are single points on those. Each supercell's energy follows our DFT code's search for lower electronic states, magnetic ones included. The reference is a perfect supercell of 576 atoms with the same length along the line. Forces are under 0.02 eV/Å, at the k-point (¼, ¼, ¼). Charged cells have Kumagai and Oba's correction, with r²SCAN's static permittivity (a mean of 11.6), and the two cells are aligned by the potential at the atoms farthest from the cores. A charge counts only where our own test finds its carriers bound to the defect, and not spread through the cell or along a core. A carrier that only a hybrid's own relaxation would trap is missed.", "search": "At the core the learned potential PET-MAD made 68 relaxations, from unlike sites and from random leaps. At each charge of the main search another learned potential relaxed 48 starts. DFT relaxed 27 structures: the lowest of those and some sites picked for their strain or bonding, and at other charges its own lowest and some with a bond opened. The perfect crystal was searched likewise, with 14 in DFT.", "known_errors": "This kind of calculation missed its small check against measurements. In Si, r²SCAN binds neutral O 44% and neutral B 90% more strongly than measured, and neutral Au 53% more weakly, though measurements average over sites. A weaker check of sites, mostly against images of nitride alloys, passed with 9 of 10: in eight cases in GaN, AlN and diamond (four from one experiment) r²SCAN puts the solute on the observed side of the core, as its size alone would, and in GaN it picks the dislocation that gathers more Al, but not the one that gathers more Mg. Binding energies in other hosts, and the charge levels, are unchecked. In 15 repeats, a cell with 1.8 times the atoms changed r²SCAN's binding by 0.025 eV (3%) on average, and by up to 0.08 eV (20%) for a charged dopant in GaAs. In 5, a longer line changed it by 0.016 eV (1%) on average. In 29 random cases, two searches from different seeds, one twice as wide and neither with exchanges of atoms, gave main values within 0.05 eV in 25. For a vacancy and an interstitial in SiC they differed by 0.6 and 0.7 eV (19 and 66%). In 6 cases the energy at some charge differed by over 0.1 eV, so the other charges and the levels are less sure. On 67 bindings in 14 semiconductors, r²SCAN in VASP differed by 0.024 eV (2%) on average, and at most by 0.18 eV (43%), for Cu in InP. That leaves out five in which VASP ended in another spin state, and those in which it gave no value. In 58 tests of r²SCAN, PBEsol and RPBE on small cells, these settings gave forces within 0.5% of those at 600 eV with the default cores.", "charge": {"at_the_core": 0, "in_the_perfect_crystal": -1}, "binding_energy_eV": {"r²SCAN": 0.57, "HSE06": 0.65, "dielectric-dependent r²SCAN hybrid": 0.58}, "by_charge": {"+2": {"r²SCAN at the core": "4 Al at 2.70–2.81 Å, 0.0 μB, but not stable while the clean core is neutral, so the core itself may hold these carriers", "r²SCAN in the perfect crystal": "4 Al at 2.70–2.80 Å, 0.0 μB, and metastable, as freeing carriers to a band gains 0.27 eV"}, "+1": {"r²SCAN at the core": "4 Al at 2.74–2.90 Å, 1.0 μB", "r²SCAN in the perfect crystal": "4 Al at 2.79 Å, 3.0 μB", "binding_eV": {"r²SCAN": 0.88, "HSE06": 0.96}}, "0": {"r²SCAN at the core": "4 Al at 2.68–2.81 Å, 0.0 μB", "r²SCAN in the perfect crystal": "4 Al at 2.64–2.79 Å, 2.0 μB", "binding_eV": {"r²SCAN": 0.87, "HSE06": 0.95}}, "−1": {"r²SCAN at the core": "4 Al at 2.64–2.72 Å, 1.0 μB", "r²SCAN in the perfect crystal": "4 Al at 2.61–2.77 Å, 1.0 μB"}, "−2": {"r²SCAN at the core": "4 Al at 2.59–2.65 Å, 0.0 μB", "r²SCAN in the perfect crystal": "4 Al at 2.58 Å, 0.0 μB"}}, "charge_levels": {"about": "Transitions between the charges that count, in eV above the perfect crystal's valence edge, so with no shallow, hydrogen-like ones. HSE06 has only the charges that r²SCAN makes stable, or nearly so, in or near its gap, at the core or in the crystal. The core's are given only within the window in which the clean core stays neutral, as judged by the clean array's bands and by opening a bond to trap two carriers.", "r²SCAN": {"crystal's_gap": 1.52, "in_the_perfect_crystal": {"+1/0": 0.16, "0/−1": 0.46, "−1/−2": 0.8}, "window": [0.14, 1.0], "at_the_core": {"+1/0": 0.18, "0/−1": 0.92}, "binding_eV_with_the_Fermi_level_at_the_window's_ends": [0.88]}, "HSE06": {"crystal's_gap": 1.79, "in_the_perfect_crystal": {"+1/0": 0.31, "0/−1": 0.61, "−1/−2": 0.95}, "window": [0.28, 1.35], "at_the_core": {"+1/0": 0.32, "0/−1": 1.12, "−1/−2": 1.21}, "binding_eV_with_the_Fermi_level_at_the_window's_ends": [0.96]}}, "by_place": {"about": "r²SCAN's binding at each unlike place that it relaxed, with the charge 0 there and in the perfect crystal.", "columns": ["x from the core's middle (Å)", "y", "the clean site's volume (% over the crystal's)", "nearest atoms", "binding (eV)"], "rows": [[2.2, -0.6, 9.5, "4 Al at 2.68–2.81 Å, with 0 μB, for 2 in the crystal", 0.87], [2.4, -0.7, 0.7, "4 Al at 2.61–2.82 Å, with 0 μB, for 2 in the crystal", 0.8], [-2.1, -0.6, 8.8, "4 Al at 2.64–2.86 Å, with 0 μB, for 2 in the crystal", 0.7], [-0.4, -3.7, 3.7, "4 Al at 2.67–2.94 Å, with 0 μB, for 2 in the crystal", 0.47], [-0.5, -4.1, 3.7, "4 Al at 2.68–2.90 Å, with 0 μB, for 2 in the crystal", 0.42], [-1.0, 6.8, -2.4, "4 Al at 2.60–2.77 Å, with 0 μB, for 2 in the crystal", 0.13], [9.5, -11.3, 0.0, "4 Al at 2.64–2.74 Å, with 0 μB, for 2 in the crystal", "between the dislocations"], [-0.5, -4.1, 3.7, "4 Al at 2.58–2.63 Å, with 0 μB, for 2 in the crystal", -0.1]]}, "structures_in_r²SCAN": {"about": "Of the main states. Atoms are given in Å from the guest, with z along the line, and at the core y normal to {111}. The crystal's nearest neighbours are 2.68 Å apart. A Löwdin charge depends on its basis, and suits only a comparison of the two places.", "clean_core": {"period_ang": 8.74, "in_8.74_ang_of_line": {"rings_of_3_4_5_or_7_atoms": {"5": 3}, "atoms_without_their_four_usual_neighbours": {"Al bonded to 1 Al and 3 Sb": 2}}, "shortest_and_longest_bonds_ang": {"Al–Sb": [2.63, 2.77], "Al–Al": [2.62, 2.62]}, "least_and_greatest_bond_angle_deg": [86, 129]}, "at_the_core": {"ang_from_the_core's_middle": 2.3, "side": "away from the extra half-plane (stretched)", "clean_site's_Voronoi_volume_percent_over_the_crystal's": 9.5, "clean_site's_neighbours": {"Al": 4}, "nearest_atoms": "4 Al at 2.68–2.81 Å", "ang_off_its_site": 0.09, "host_atoms_that_moved_over_0.3_bonds": 0, "Lowdin_charge_e": -0.14, "moment_added_to_the_cell_muB": 0.0, "atoms": ["In 0.00 0.00 0.00", "Al -0.42 -2.57 -0.63", "Al 1.45 0.87 -2.08", "Al 1.26 1.09 2.22", "Al -2.10 1.06 1.53", "Sb 1.01 -3.43 1.60", "Sb -2.10 3.57 0.45", "Sb 3.75 0.06 1.99", "Sb 0.23 -0.01 -4.35", "Sb 1.58 3.58 -1.96", "Sb 0.19 0.02 4.43", "Sb -4.43 0.00 0.79", "Al 0.36 4.54 0.24", "Sb 3.93 0.00 -2.34", "Sb 1.04 -3.56 -2.68", "Al -0.18 -2.59 3.86", "Sb -2.91 -3.52 -0.99", "Sb 1.57 3.72 2.44", "Al -2.15 1.19 4.10", "Al 3.59 -2.62 1.77"]}, "in_the_perfect_crystal": {"nearest_atoms": "4 Al at 2.61–2.77 Å", "ang_off_its_site": 0.11, "host_atoms_that_moved_over_0.3_bonds": 0, "Lowdin_charge_e": -0.32, "moment_added_to_the_cell_muB": 1.0, "guest's_Hirshfeld_moment_muB": 0.26, "charge_correction_eV": 0.06, "atoms": ["In 0.00 0.00 0.00", "Al -1.33 0.95 2.03", "Al -0.09 -2.60 -0.17", "Al 2.42 0.96 -0.18", "Al -1.28 0.93 -2.28", "Sb 3.72 0.06 2.03", "Sb 1.19 -3.53 2.04", "Sb -0.08 0.06 4.26", "Sb -3.86 0.05 2.13", "Sb -1.32 3.63 2.13", "Sb -2.58 -3.58 -0.09", "Sb 1.22 -3.58 -2.29", "Sb -3.81 0.03 -2.25", "Sb 2.52 3.64 -0.10", "Sb 3.79 0.05 -2.30", "Sb -1.29 3.61 -2.25", "Sb -0.02 0.02 -4.45"]}}, "run_times": ["r²SCAN relaxation of the host alone in the dipole's cell, with a search for lower electronic states, in our DFT code (576 atoms): 37 s on one H100.", "a search of a defect's sites and shapes, with the learned potential PET-MAD, 2 runs (576 atoms): 214 to 354 s each on 16 vCPUs (AMD EPYC 9755).", "r²SCAN relaxation of the defect in the dipole's cell, with a search for lower electronic states, in our DFT code, 27 runs (576 atoms): 35 to 180 s each on one H100.", "relaxations with a learned potential, and not DFT, 10 runs (576 atoms): 4 to 11 s each on one shared H100.", "HSE06 single point of the defect in the dipole's cell, with a search for lower electronic states, in our DFT code, 5 runs (576 atoms): 67 to 80 s each on one H100.", "HSE06 single point of the host alone in the dipole's cell, with a search for lower electronic states, in our DFT code (576 atoms): 66 s on one H100.", "r²SCAN relaxation of carriers that the clean core traps, in the dipole's cell, with a search for lower electronic states, in our DFT code, 2 runs (576 atoms): 34 to 206 s each on one H100.", "HSE06 single point of carriers that the clean core traps, in the dipole's cell, with a search for lower electronic states, in our DFT code (576 atoms): 61 s on one H100.", "dielectric-dependent r²SCAN hybrid single point of the defect in the dipole's cell, with a search for lower electronic states, in our DFT code (576 atoms): 106 s on one H100.", "dielectric-dependent r²SCAN hybrid single point of the host alone in the dipole's cell, with a search for lower electronic states, in our DFT code (576 atoms): 89 s on one H100.", "r²SCAN relaxation of the host alone in the perfect supercell, with a search for lower electronic states, in our DFT code (576 atoms): 31 s on one H100.", "r²SCAN relaxation of the defect in the perfect supercell, with a search for lower electronic states, in our DFT code, 14 runs (576 atoms): 39 to 394 s each on one H100.", "HSE06 single point of the defect in the perfect supercell, with a search for lower electronic states, in our DFT code, 5 runs (576 atoms): 68 to 266 s each on one H100.", "HSE06 single point of the host alone in the perfect supercell, with a search for lower electronic states, in our DFT code (576 atoms): 67 s on one H100.", "dielectric-dependent r²SCAN hybrid single point of the defect in the perfect supercell, with a search for lower electronic states, in our DFT code (576 atoms): 98 s on one H100.", "dielectric-dependent r²SCAN hybrid single point of the host alone in the perfect supercell, with a search for lower electronic states, in our DFT code (576 atoms): 93 s on one H100."]}